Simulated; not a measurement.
{"formula": "MnNi5As", "space_group": "P4/mmm", "property": "electric field gradients and quadrupole couplings", "method": {"name": "r²SCAN", "program": "our DFT code", "known_error": "In our tests on 74 crystals, none a known magnet or with a U, 83 quadrupole couplings lay typically 10% from the measured ones, but small ones can be far off, and in four salts with nearly degenerate d orbitals Fe's Mössbauer splittings were mostly 1.6 to 3 times too large."}, "notes": ["The gradients are for atoms at rest. Vzz is the tensor's principal value of largest size. A coupling is the size of eQVzz/h, for the isotope's tabulated quadrupole moment Q (Stone, IAEA, INDC(NDS)-0833, 2021). A site's number counts its element's sites in the structure's order.", "The gradients are those of the magnetic state, whose order, uneven filling of the orbitals or slight distortion can give a site a gradient or an asymmetry that the structure's symmetry forbids. Where it makes a site's atoms differ, the largest is given. An NQR line leaves out the hyperfine field of that order, which would split it.", "The remaining notes are on the crystal's structure and ground state.", "r²SCAN can give a metal moments that are too large, or that the real one lacks, and can choose the wrong order."], "caution": "Some of these results are doubtful; see the notes after them.", "structure": {"cell": {"a": 3.602, "c": 6.491}, "sites": [["Mn", "1a", 0, 0, 0], ["Ni", "1c", 0.5, 0.5, 0], ["Ni", "4i", 0, 0.5, 0.2728], ["As", "1d", 0.5, 0.5, 0.5]], "relaxed_in": "r²SCAN", "starting_structure": "a calculated one from the Alexandria database"}, "values": {"sites": {"Mn": {"Vzz_1e21_V_per_m2": -0.65, "asymmetry": 0.0, "isotope": "55Mn", "quadrupole_coupling_size_MHz": 5.15, "highest_NQR_line_MHz": 1.54}, "Ni1": {"Vzz_1e21_V_per_m2": -0.02}, "Ni2": {"Vzz_1e21_V_per_m2": -2.0, "asymmetry": 0.5, "isotope": "61Ni", "quadrupole_coupling_size_MHz": 7.83, "highest_NQR_line_MHz": 4.07}, "As": {"Vzz_1e21_V_per_m2": 3.25, "asymmetry": 0.0, "Vzz_axis": "along c", "isotope": "75As", "quadrupole_coupling_size_MHz": 24.4, "highest_NQR_line_MHz": 12.2}}}, "ground_state": {"method": "r²SCAN", "program": "our DFT code", "energy_above_hull_meV_per_atom": 45, "magnetic_order": "ferromagnetic"}, "notes_on_the_results": {"notes": ["By Löwdin's projections, As's p orbital along the axis of Vzz holds 1.27 electrons, and the two across it 1.32 each on average. These counts move charge from anions to cations, so they compare only between sites with like neighbours, and to about 0.03 electron. In our tests an imbalance of under 0.2 electron followed the gradient poorly.", "The gradient at Ni1 and Ni2 is less sure than the known error says. In our repeats of gradients over 0.3 × 10²¹ V/m² that passed our other checks, our DFT code's and VASP's sizes differed by over a quarter at 17 of 48 sites of Ni and 12 of 44 of Ir, against 4% of all others.", "At Mn, Ni1 and Ni2, a coarser mesh of k-points may change the gradient by up to a quarter, or by 0.04 × 10²¹ V/m² where it is small.", "At Ni1 the asymmetry comes out as 0.00, and 61Ni's coupling and highest NQR line as 0.091 and 0.046 MHz. Only Vzz is given as a value, and it shows only that the gradient is near zero, since in a metal so small a one may be mostly the k-mesh's noise."]}, "run_times": {"this_property": ["Our DFT code, r²SCAN single point with electric field gradients, 2 runs (7 atoms, spin-polarised): 48 s (2,250 k-points) and 79 s (4,608 k-points) on 16 vCPUs (AMD EPYC).", "Our DFT code, r²SCAN single point (7 atoms, 1,024 k-points, spin-polarised): 95 s on 4 vCPUs (AMD EPYC).", "Together these used 40 vCPU-minutes."]}}